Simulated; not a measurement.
{"step": "Ru(tmm)(CO)2* → Ru(tmm)(CO)* + CO*", "abbreviations": {"tmm": "trimethylenemethane, C4H6"}, "face": "Ru(10-15)", "about": "Part of a network of reactions for the thermal atomic layer deposition of Ru on itself. The slab was cut from the crystal at rev-vdW-DF2's lattice (a = 2.711, c = 4.276 Å), and is 7.2 Å thick, with its lowest 50% of atoms held. It has narrow (0001) terraces, between steps of both close-packed sorts. In rev-vdW-DF2's tests of this slab with Cl, CO and an adatom, a finer k-mesh than the energies' moved an energy of adsorption by up to 0.01 eV (0.6%), a wider cell (where the site was the same) by 0.01 eV (0.6%), and more held layers by 0.13 eV (7.0%), where the percentages are of those energies' mean size.", "method": "Plane-wave PAW DFT in our DFT code. rev-vdW-DF2 made the structures and vibrations, from starts that learned potentials proposed, and r²SCAN+rVV10, optB88-vdW and RPBE are single points on those structures. optB88-vdW is close kin to rev-vdW-DF2, so their agreement shows little, and RPBE has no dispersion, so it binds large fragments too weakly. A star marks what is adsorbed. Each fragment is alone in its cell on a clean face, where a film that grows is crowded and rough. Energies are electronic, with no zero-point energy unless they say so. The slab is Ru80, with its lowest 40 atoms held, in a cell of 1.35 nm² by 25 Å, with a dipole correction. Its k-mesh is 2×2 shifted for structures and 3×3 for energies, which are extrapolated from a Gaussian smearing of 0.2 eV. Each energy had a search for lower electronic states. rev-vdW-DF2's also tested for a magnet, and the other methods have spin only where it found one. Wavenumbers are with the slab held still, so by the reduced mass the stretch of a bond to one of its atoms is too low, by up to about half where that atom is much the lighter. Reactants and products are each at their lowest found, and apart, from runs that aren't among those timed here. Atoms count as bonded within 1.22 times the sum of their covalent radii plus 0.1 Å, and hollows of different stacking aren't told apart.", "search": "The learned potential PET-MAD began 18 scans and 40 guesses with the bonds half made, and refined the lowest, which it also tried at 24 other places. Another learned potential climbed from 32 copies of the lowest tops. DFT tried 2 of the lowest paths, and a lower one may exist. Moves between sites and conformers are taken to be faster than the step. One calculator jumped between all these structures, which is the likely cause of any warning on its trajectory's energy.", "known_errors": ["Against 15 barriers of small molecules on Ru, Rh, Ir and NiAl, derived from measurements (three are those of functionals that match molecular beams, one of them RPBE), the mean absolute error was 0.41 eV (46% of the mean size) in rev-vdW-DF2, 0.50 (55%) in r²SCAN+rVV10, 0.35 (39%) in optB88-vdW and 0.16 (18%) in RPBE. On average rev-vdW-DF2 put the 7 from the gas 0.56 eV (77%) too low, the 5 splittings on the surface 0.29 eV (31%) too low and the 3 recombinations 0.28 eV (22%) too high. In rev-vdW-DF2, 29 differences between them of over 0.2 eV (0.87 on average) were 58% off, and 86% had the right sign. So rev-vdW-DF2 missed our pass mark (0.2 eV and 25%, with differences under 50% off and 85% right in sign). RPBE met it. Trends between faces are barely tested. No measured case had a halogen, a precursor or a large ligand, or was on Mo or a silicide.", "In all 26 whole reactions that were checked against tabulated enthalpies (of metal halides, carbonyls and RuO₄), all four methods put the way from the gaseous precursor to the film too far uphill, by a mean 1.6 to 1.9 eV a molecule (47% to 57% of the mean size). Their spread doesn't show this error, and how it's shared among the steps is unknown.", "A random 162 steps were searched again on PET-MAD alone, about three times as hard and from another seed. In rev-vdW-DF2 its top was over 0.1 eV lower (about 14% of a typical barrier) in 24, and that much higher in 11. Only 10 of the lower ones were converged saddles that lead to the products, and those were at most 0.5 eV lower.", "As a test of the program alone, VASP made r²SCAN+rVV10 single points on the same structures for 1099 steps of smaller fragments without spin. Its barriers differed from our DFT code's by a mean 0.004 eV (0.6% of their mean size), and by at most 0.03."], "outcome": "The top is a saddle that was converged on DFT's forces, with a negative curvature along its mode. DFT relaxations from its two sides gave the structures before and after it. Those could stop at 0.05 eV/Å, so either may be a shelf and no true minimum.", "top_above_the_reactants_eV": {"rev-vdW-DF2": 0.18, "r²SCAN+rVV10": 0.24, "optB88-vdW": 0.12, "RPBE": 0.02, "range": "0.22 eV, 157% of their mean size (0.12 eV without RPBE)"}, "reaction_energy_eV": {"rev-vdW-DF2": -0.38, "r²SCAN+rVV10": -0.38, "optB88-vdW": -0.36, "RPBE": -0.42, "range": "0.06 eV, 16% of their mean size (0.02 eV without RPBE)", "signs": "agree"}, "rates": {"about": "By transition-state theory, at kT/h over the highest in free energy of the top and the two sides, with no tunnelling, diffusion or count of equivalent paths. Where two fragments meet, a constant is per site, and is to be multiplied by both coverages. The adsorbate's atoms vibrate harmonically on a rigid slab, with imaginary modes and those under 50 cm⁻¹ raised to that, which understates the entropy of what is loosely bound.", "°C": [200, 300, 400], "forward": {"rev-vdW-DF2_zero_point_change_to_the_top_eV": 0.0, "rev-vdW-DF2_prefactor_over_the_top_at_300_°C_per_s": "2.1e+13", "log10_rate_constant_per_s": {"rev-vdW-DF2": [11.4, 11.8, 12.0], "r²SCAN+rVV10": [10.7, 11.2, 11.6], "optB88-vdW": [12.0, 12.3, 12.5], "RPBE": [13.0, 13.1, 13.1], "range": [2.3, 1.9, 1.5], "range_without_RPBE": [1.3, 1.1, 0.9]}}, "backward": {"rev-vdW-DF2_zero_point_change_to_the_top_eV": -0.04, "rev-vdW-DF2_prefactor_over_the_top_at_300_°C_per_s": "4.9e+13", "log10_rate_constant_per_s": {"rev-vdW-DF2": [8.1, 9.2, 9.9], "r²SCAN+rVV10": [7.4, 8.6, 9.4], "optB88-vdW": [8.9, 9.8, 10.4], "RPBE": [9.3, 10.1, 10.7], "range": [1.9, 1.5, 1.3], "range_without_RPBE": [1.5, 1.2, 1.0]}}}, "in_rev-vdW-DF2": {"apart": {"Ru(tmm)(CO)2*": "Ru to 5 Ru; C to 1 Ru (×6); O to 1 Ru (×2)", "Ru(tmm)(CO)*": "Ru to 5 Ru; C to 1 Ru (×3)", "CO*": "C to 3 Ru; O to 2 Ru"}, "along_the_path": {"before": {"eV_against_the_top_on_the_structures_mesh": -0.04, "parting_Ru1–C12_Å": 2.03, "bonded": "Ru to 5 Ru; C to 1 Ru (×5); O to 1 Ru"}, "top": {"eV_against_the_top_on_the_structures_mesh": 0.0, "parting_Ru1–C12_Å": 2.27, "bonded": "Ru to 5 Ru; C to 1 Ru (×5)"}, "after": {"eV_against_the_top_on_the_structures_mesh": -0.35, "parting_Ru1–C12_Å": 3.34, "bonded": "Ru to 5 Ru; C to 1 Ru (×3); C to 2 Ru (×2)"}}, "at_the_top": {"bonds_to_the_slab_Å": {"Ru1–Ru(s)": [2.52, 2.62, 2.69, 2.75, 2.89], "C2–Ru(s)": [2.2], "C5–Ru(s)": [2.31], "C6–Ru(s)": [2.13], "C12–Ru(s)": [1.94], "C14–Ru(s)": [2.02]}, "own_bonds_Å": {"C2–C5": 1.43, "C5–C6": 1.48, "Ru1–C9": 2.17, "C5–C9": 1.46, "Ru1–C12": 2.27, "C12–O13": 1.18, "Ru1–C14": 2.0, "C14–O15": 1.22}, "bader_charge_e": -0.92, "bader_charges_e": {"Ru1": 0.38, "C2": -0.15, "C5": -0.06, "C6": -0.2, "C9": -0.14, "C12": 0.7, "O13": -1.09, "C14": 0.56, "O15": -1.11}, "work_function_eV": {"clean": 4.87, "with_it": 4.88}, "d_band_centre_of_the_bonded_atoms_when_clean_eV": -1.43, "largest_move_of_a_slab_atom_Å": 0.09, "wavenumbers_cm-1": "146i 54 83 86 99 112 137 144 165 190 205 314 330 332 350 384 392 393 425 434 488 520 611 705 727 824 878 896 961 977 1019 1022 1267 1313 1362 1420 1439 1538 1786 2859 2979 3012 3015 3058 3099", "structure_Å": "Ru1 0.00 0.00 0.71; C2 2.93 1.47 2.00; H3 3.17 0.48 2.41; H4 3.74 2.20 2.07; C5 1.58 1.94 2.11; C6 1.32 3.36 1.83; H7 0.29 3.69 2.03; H8 2.06 4.03 2.33; C9 0.51 1.05 2.54; H10 0.83 0.24 3.21; H11 -0.38 1.57 2.91; C12 1.22 -1.80 1.37; O13 0.72 -2.31 2.31; C14 -1.94 0.26 1.16; O15 -2.83 0.62 1.91; Ru(s) 0.20 -1.61 -1.50; Ru(s) -0.08 1.15 -1.52; Ru(s) -2.14 -0.49 -0.71; Ru(s) 2.43 -1.36 -0.07; Ru(s) 2.17 1.39 -0.06; Ru(s) 1.93 4.04 -0.09"}}, "run_times": ["a search for a fragment's poses with the learned potential PET-MAD (95 atoms): 347 s on 16 vCPUs (AMD EPYC).", "a search for a step's saddles with the learned potential PET-MAD (95 atoms): 522 s on 16 vCPUs (AMD EPYC).", "rev-vdW-DF2 search for a saddle and its ends in our DFT code, with the learned potential PET-MAD choosing the steps, 2 runs (95 atoms): 630 to 1,328 s each on 16 vCPUs (AMD EPYC).", "rev-vdW-DF2 relaxation of a slab in our DFT code (80 atoms): 45 s on 16 vCPUs (AMD EPYC).", "rev-vdW-DF2 single point on a slab in our DFT code, with a search for lower electronic states, 3 runs (80 to 95 atoms): 31 to 502 s each on 16 vCPUs (AMD EPYC).", "r²SCAN+rVV10 single point on a slab in our DFT code, with a search for lower electronic states, 2 runs (80 to 95 atoms): 170 to 663 s each on 16 vCPUs (AMD EPYC, Intel Xeon).", "optB88-vdW single point on a slab in our DFT code, with a search for lower electronic states, 2 runs (80 to 95 atoms): 45 to 228 s each on 16 vCPUs (AMD EPYC, Intel Xeon).", "RPBE single point on a slab in our DFT code, with a search for lower electronic states, 2 runs (80 to 95 atoms): 39 to 90 s each on 16 vCPUs (AMD EPYC, Intel Xeon).", "searches for saddles and their ends with a learned potential, and not DFT (95 atoms): 85 s on one shared H100.", "rev-vdW-DF2 force constants of an adsorbate by finite differences in our DFT code, 3 runs (95 atoms): 675 to 1,483 s each on 16 vCPUs (AMD EPYC, Intel Xeon)."]}